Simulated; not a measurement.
{"formula": "MgZrZn11", "space_group": "C2/m", "property": "orbital make-up of the electronic states", "method": {"name": "r²SCAN, with Löwdin's projections of the states", "program": "our DFT code", "known_error": "In our tests on 61 crystals, our DFT code and VASP agreed within 0.05 eV on a centre and 1 point on a share nine times in ten, but another choice of orbitals often changes a share by 10 to 60% of itself, and typically moves a centre by 0.1 eV, or by 0.3 for an early metal's d and 0.7 for a metal's p."}, "notes": ["Our DFT code projects the states on free atoms' orbitals, made orthogonal by Löwdin's method, and our own script averages over energy, so counts and shares are approximate.", "A shell's centre is the mean energy of the middle 80% of its filled states, over all its element's atoms, and its marks are the means around their 10% and 90% points. Its count includes its share of the bonds, so a formally empty shell has one too.", "In our tests against measurement (in arXiv:1505.05245 and arXiv:2007.11150), r²SCAN put the d states of Zn and Cd 1.6 to 3.2 eV too high.", "Energies are from the Fermi level, and states are counted down to −17 eV. A shell may have gaps between its marks, so its centre is a mean and needn't be a level. Weight in a distant band can pull a mark far out, and the centre too.", "Densities of states are of both spins, and are converged to about 5%, except beside narrow peaks and in dips. Those at the Fermi level are averaged over about 0.1 eV, so beside a steep edge they take in its tail."], "caution": "Some of these results are doubtful; see the notes after them.", "values": {"filled_shells": {"Zr 4d": {"electrons_per_atom": 3.9, "centre_eV": -1.81, "lower_mark_eV": -5.7, "upper_mark_eV": -0.4}, "Zn 3d": {"electrons_per_atom": 10.0, "centre_eV": -7.91, "lower_mark_eV": -8.6, "upper_mark_eV": -7.3}}, "states_at_the_fermi_level_per_eV_per_atom": 0.25, "mean_states_per_eV_per_atom_in_ranges_from_the_fermi_level": {"−1.5 to 0 eV": 0.31, "−0.3 to 0 eV": 0.22, "0 to 0.3 eV": 0.25, "0 to 1.5 eV": 0.27}, "shares_at_the_fermi_level_percent": {"Zr 4d": 39, "Zn 3d": 2, "the rest": 59}, "states_at_the_fermi_level_per_eV_per_atom_of_its_element": {"Zr 4d": 1.26, "Zn 3d": 0.006}}, "structure": {"cell": {"a": 5.282, "b": 12.028, "c": 6.7, "beta": 112.96}, "sites": [["Mg", "2a", 0, 0, 0], ["Zr", "2c", 0, 0, 0.5], ["Zn", "2b", 0, 0.5, 0], ["Zn", "4f", 0.25, 0.25, 0.5], ["Zn", "8j", 0.0988, 0.3935, 0.7082], ["Zn", "8j", 0.1872, 0.1793, 0.8466]], "relaxed_in": "r²SCAN", "starting_structure": "a calculated one from the Alexandria database"}, "ground_state": {"method": "r²SCAN", "program": "our DFT code", "energy_above_hull_meV_per_atom": 58, "magnetic_order": "none"}, "notes_on_the_results": {"notes": ["Within 1.5 eV of the Fermi level the density of states, per eV and atom and averaged over about 0.1 eV, is highest (0.45) at +1.45 eV. Within 1.5 eV of the Fermi level it is lowest (0.16) at +0.75 eV.", "The rest of the states lies in shells that aren't named, such as most elements' outer s, or in no orbital, as between the atoms. At the Fermi level it is so large that the named shells are a poor description. Most metals' empty p shells aren't projected on, so their neighbours' counts and shares take in part of that weight."]}, "run_times": {"this_property": ["Our DFT code, r²SCAN single point with density of states (13 atoms, 384 k-points, 2,475-point k-mesh for the density of states): 68 s on 16 vCPUs (AMD EPYC)."]}}